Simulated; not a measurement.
{"formula": "Sr2Sb", "space_group": "I4/mmm", "property": "vacancy", "of": {"defect": "Sb vacancy", "charge": 0}, "method": {"name": "r²SCAN+rVV10 supercell, relaxed in a fixed cell", "program": "dft", "known_error": "In 25 pure metals the vacancy's energy was 0.3 eV from the measured one on average and up to 1.1 eV off; no alloy or metallic compound was checked, and of magnetic compounds only two oxides, whose O vacancies were 0.3 and 0.9 eV too high."}, "notes": ["It is in a supercell of 48 atoms that repeats every 10.0 Å.", "Its cell was run without spin, so no moment was looked for.", "In the compound the chemical potential of Sb is at most its element's, and wherever it is lower, the vacancy costs less by as much.", "The values leave out spin–orbit coupling."], "structure": {"cell": {"a": 5.008, "c": 17.744}, "sites": [["Sr", "4c", 0, 0.5, 0], ["Sr", "4e", 0, 0, 0.1779], ["Sb", "4e", 0, 0, 0.3652]], "relaxed_in": "r²SCAN+rVV10", "starting_structure": "a calculated one from the Materials Project"}, "values": {"formation_energy_with_its_atom_put_in_its_element_eV": 4.28, "the_same_with_no_atom_moved_eV": 4.38, "element_as": "rhombohedral Sb (space group R-3m)", "change_of_net_moment_muB": null}, "ground_state": {"method": "r²SCAN+rVV10", "program": "dft", "energy_above_hull_meV_per_atom": 30, "magnetic_order": "none"}, "notes_on_the_results": {"notes": ["Relaxing moves the nearest atoms: 9 Sr by between 0.04 Å inwards and 0.13 Å outwards.", "A learned potential (PET-OMat) gave DFT its first guess, and found no other low minimum by pushing the atoms around this vacancy."]}, "run_times": {"this_property": ["The learned potential PET-OMat, relaxations of a supercell with a vacancy (47 atoms, 1 defect position): 25 s on 16 vCPUs (AMD EPYC).", "r²SCAN+rVV10 relaxation in a fixed cell, 2 runs (9 k-points, 4 steps): 24 s (48 atoms) and 29 s (47 atoms) on 16 vCPUs (AMD EPYC).", "r²SCAN+rVV10 single point, 2 runs (6 atoms): 7 s (72 k-points) and 18 s (800 k-points) on 4 vCPUs (AMD EPYC).", "r²SCAN+rVV10 single point, 2 runs (47 atoms): 17 s (9 k-points) and 86 s (100 k-points) on 16 vCPUs (AMD EPYC).", "Together these used 50 vCPU-minutes.", "Its runs, timed or not, include those on the perfect crystal, but not any shared ones behind its element's energy."]}}